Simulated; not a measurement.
{"formula": "Ti5Si3", "space_group": "P6_3/mcm", "property": "relaxed structure and ground state", "method": {"name": "r²SCANh", "program": "dft", "in_general": "The crystal is relaxed with density functional theory in a plane-wave PAW code, using r²SCANh, a hybrid of r²SCAN with a tenth of exact exchange, with spin. DFT starts from a learned potential's guess (PET-MAD or PET-OMat) where that lies near the starting structure, and from the starting structure too where the guess goes far. A few collinear magnetic orders are tried wherever a moment survives, and the relaxation keeps the starting symmetry unless such an order lowers it. All this is at 0 K, for perfectly ordered crystals, without zero-point energy, spin–orbit coupling, a Hubbard U or long-range dispersion forces. Here r²SCAN relaxes each crystal first and searches its magnetic orders. r²SCANh then relaxes it again on a coarser k-mesh, and its energy is corrected to the usual mesh by the change that r²SCAN shows between the two. That leaves an error of about 2 meV per atom in an insulator, and up to 20 in a metal. Where both functionals give a crystal no moments and a gap of over 0.15 eV, and r²SCAN shows that the coarser mesh displaces its structure, that is corrected in the same way."}, "notes": ["r²SCANh began from r²SCAN's result, and ran on a coarser k-mesh. Its energy is corrected to the usual mesh by the change that r²SCAN shows between the two, which in a metal leaves it uncertain by 5 to 20 meV per atom."], "values": {"volume_Å3_per_atom": 15.21, "density_g_per_cm3": 4.42, "formation_energy_eV_per_atom": -0.816, "band_gap_eV": 0.0, "magnetic_order": "none"}, "structure": {"cell": {"a": 7.424, "c": 5.097}, "sites": [["Ti", "4d", "1/3", "2/3", 0], ["Ti", "6g", 0.2507, 0, 0.25], ["Si", "6g", 0.608, 0, 0.25]], "relaxed_in": "r²SCANh", "starting_structure": "a measured one from the Crystallography Open Database", "before_relaxation": {"space_group": "P6_3/mcm", "cell": {"a": 7.465, "c": 5.162}, "sites": [["Ti", "4d", "1/3", "2/3", 0], ["Ti", "6g", 0.23, 0, 0.25], ["Si", "6g", 0.6, 0, 0.25]]}}, "measured": ["Measured at an unlisted temperature: a = 7.465 Å and c = 5.162 Å (Journal of Metals 3, 772, 1951; COD 1541130). The relaxed volume is 2.3% smaller. In the measured cell, the relaxed fractional coordinates put every atom within 0.16 Å of its measured place."], "notes_on_the_results": {"notes": ["Relaxed Ti₅Si₃: space group P6_3/mcm, 16 atoms in the primitive cell, 15.21 Å³ per atom, 4.42 g/cm³", "Neighbours: Ti1 has 8 Ti (2 at 2.55 and 6 at 3.10 Å) and 6 Si at 2.62 Å. Ti2 has 5 Si (2 at 2.55, 1 at 2.65 and 2 at 2.76 Å) and 10 Ti (4 at 3.10, 4 at 3.16 and 2 at 3.22 Å). Si has 9 Ti at 2.55 to 2.76 Å. The shortest Si–Si distance is 3.01 Å.", "Formation energy: −0.816 eV per atom, from ω-Ti (space group P6/mmm, ferrimagnetic in the lowest state that our search found in r²SCANh, unlike the real metal; r²SCANh puts this form 41 meV per atom lower than hcp Ti) and Si (space group Fd-3m).", "Magnetism: no moments. No lower state with moments came from a search in r²SCAN, or from a start with high spins in r²SCANh.", "r²SCAN had relaxed the crystal to 15.33 Å³ per atom.", "Band gap (r²SCANh): none, so it is a metal."]}, "run_times": {"this_calculation": ["r²SCAN single point, 12 runs (16 atoms): from 6 s (175 k-points, light settings) to 49 s (175 k-points, spin-polarised, light settings) on 4 vCPUs, summing to 3.3 min.", "r²SCAN single point, 3 runs (spin-polarised, light settings): from 6 s (16 atoms, 175 k-points) to 2.1 min (32 atoms, 126 k-points) on 16 vCPUs, summing to 3.1 min.", "r²SCAN relaxation, 2 runs (16 atoms): 7 s (200 k-points, 6 steps) and 13 s (490 k-points, 4 steps) on 16 vCPUs (AMD EPYC).", "r²SCANh single point, 3 runs (16 atoms, 80 k-points): from 97 s to 7.5 min (both of those: spin-polarised) on 16 vCPUs (AMD EPYC), summing to 11 min.", "r²SCANh relaxation (16 atoms, 80 k-points, 4 steps): 2.5 min on 16 vCPUs (AMD EPYC).", "Together these used 4.7 vCPU-hours."]}}